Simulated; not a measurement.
{"formula": "Ag3InZrTe4", "space_group": "P-43m", "property": "Bader charges", "method": {"name": "r²SCAN+rVV10, with Bader's analysis of the density", "program": "our DFT code", "known_error": "In our tests on over 100 crystals, our DFT code's and VASP's mean charges of an element differed by 0.01 e in the median, and by about 0.3 e at most, in perchlorates, where our DFT code's match a calculation with all the electrons."}, "notes": ["A Bader charge is not an oxidation state: in a salt it's usually smaller, and in an alloy it also counts how the atoms share the space.", "Our own script averages the atoms' charges, and gives any maximum of the density on a bond between two like atoms of a non-metal or metalloid to those atoms.", "The values leave out spin–orbit coupling.", "The remaining notes are on the crystal's structure and ground state.", "r²SCAN+rVV10 puts Cu's and Ag's filled d levels too high, so such a compound's gap is typically 0.6 to 1.1 eV too narrow, and can close."], "values": {"mean_charges_e": {"Ag": 0.11, "In": 0.59, "Zr": 1.62, "Te": -0.63}, "mean_basin_volumes_Å3": {"Ag": 26.7, "In": 34.0, "Zr": 16.9, "Te": 43.5}}, "structure": {"cell": {"a": 6.732}, "sites": [["Ag", "3c", 0, 0.5, 0.5], ["In", "1a", 0, 0, 0], ["Zr", "1b", 0.5, 0.5, 0.5], ["Te", "4e", 0.2652, 0.2652, 0.2652]], "relaxed_in": "r²SCAN+rVV10", "starting_structure": "a calculated one from the Open Quantum Materials Database"}, "ground_state": {"method": "r²SCAN+rVV10", "program": "our DFT code", "energy_above_hull_meV_per_atom": 177, "magnetic_order": "none"}, "run_times": {"this_property": ["Our DFT code, r²SCAN+rVV10 single point with Bader charges (9 atoms, 128 k-points): 29 s on 4 vCPUs (AMD EPYC)."]}}